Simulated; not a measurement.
{"formula": "Ti6Ni16Si7", "space_group": "Fm-3m", "property": "dilute substitutional solute", "of": {"solute": "Fe"}, "method": {"name": "r²SCAN supercell, relaxed in a fixed cell and corrected for its strain", "program": "dft", "known_error": "In pure non-magnetic metals, plain r²SCAN missed 22 measured heats of solution by 0.13 eV on average and up to 0.5, 32 changes of volume by 0.6 Å³ and up to 3.8, with transition metals' the worst, and 18 bindings with a vacancy by 0.07 eV and up to 0.2, and all three heats at saturation were 0.3 to 0.7 eV too high; no compound was checked."}, "notes": ["One atom of Fe took the place of one of Ti or Ni or Si in a supercell of 116 atoms that repeats every 11.1 Å, and the atoms were relaxed in the fixed cell. Each of five unlike sites was calculated.", "An element's sites are numbered in the order in which the structure lists them."], "structure": {"cell": {"a": 11.086}, "sites": [["Ti", "24e", 0.2978, 0, 0], ["Ni", "32f", 0.1178, 0.1178, 0.1178], ["Ni", "32f", 0.3339, 0.3339, 0.3339], ["Si", "4a", 0, 0, 0], ["Si", "24d", 0, 0.25, 0.25]], "relaxed_in": "r²SCAN", "starting_structure": "a calculated one from the Materials Project"}, "values": {"replaces": "Ti", "heat_of_solution_from_its_element_eV": 0.35, "chemical_potential_of_the_replaced_atom_for_that_heat_from_its_element_eV": -1.59, "heat_of_solution_at_saturation_eV": 0.39, "change_of_volume_Å3_per_solute_atom": -2.1, "solute_moment_μB": 3.3}, "ground_state": {"method": "r²SCAN", "program": "dft", "energy_above_hull_meV_per_atom": 0, "magnetic_order": "none"}, "notes_on_the_results": {"notes": ["Its heat of solution on Ti is 0.35 eV, counted from ferromagnetic bcc Fe (space group Im-3m). That is for the growth of the host that favours the solute most, with a chemical potential, counted from the element at 0 K, of −1.59 eV for Ti, in equilibrium with solid Ni₂Si from the Materials Project and solid Ni₃Si from the Materials Project. The heat would be 0.46 eV on Ni1, 0.47 eV on Ni2, 1.03 eV on Si1 and 1.07 eV on Si2, in the growth that favours each. So those differences needn't be site preferences. The Fe prefers the site of Ti to that of Ni1 by 0.40 eV where the host is grown poorest in Ti, the site of Ni1 to that of Ti by 0.08 eV where it is poorest in Ni, and the site of Ni1 to that of Si1 by 0.50 eV where it is poorest in Si. At saturation the heat on Ti is 0.39 eV, with chemical potentials, counted from the elements at 0 K, of −0.03 eV for Fe and −1.58 eV for Ti, in equilibrium with solid Ni₂Si from the Materials Project, solid Fe₈Ni from Alexandria and solid FeNi from the Materials Project. That heat depends on how stable solid Fe₈Ni really is, for which only a predicted structure was used. The higher the heat at saturation, the less dissolves. r²SCAN puts the magnetic metal Fe too low in energy beside many of its compounds, so a heat that is counted from it may be some tenths of an eV too high, above all where the solute loses its moment.", "With the Fe on Ti, relaxing moves the nearest atoms: 8 Ni by 0.02 Å inwards; 4 Si by 0.01 Å inwards. The Fe ends 0.06 Å off the site, and as nearest neighbours has 8 Ni at 2.60 to 2.75 Å, 4 Si at 2.83 Å and 4 Ti at 3.12 Å. By the cell's stress and the host's bulk modulus, each atom of Fe would shrink the crystal by 2.1 Å³, or 18% of a mean atom's volume. The Fe has a moment of 3.26 μB. A real solute's may fluctuate or be screened, which this calculation can't show, and its size and heat depend on it. The cell has a net moment of 3.59 μB, along the solute's.", "On Ni1 the Fe would change the volume by +1.1 Å³, has a moment of 1.81 μB, and has 4 Si at 2.29 to 2.44 Å, 6 Ni at 2.51 to 2.64 Å and 3 Ti at 2.70 Å. On Ni2 it would change the volume by +0.6 Å³, has a moment of 1.34 μB, and has 3 Si at 2.29 Å, 3 Ti at 2.53 Å and 6 Ni at 2.53 to 2.66 Å. On Si1 it would change the volume by +2.3 Å³, has a moment of 2.89 μB, and has 8 Ni at 2.29 Å. On Si2 it would change the volume by +2.2 Å³, has a moment of 2.90 μB, and has 8 Ni at 2.29 to 2.46 Å.", "No site between the atoms was calculated. Each cell was relaxed again after the Fe had been pushed 0.3 Å off its place, so that no symmetry could hold it. That gained no more than 0.02 eV. A lower form may still have been missed. Zero-point motion and the entropy of vibrations are left out."]}, "run_times": {"this_property": ["Choice of a supercell, 2 runs: 1 to 2 s each on 16 vCPUs (AMD EPYC).", "r²SCAN single point (29 atoms, 432 k-points): 45 s on 4 vCPUs (Intel Xeon Platinum 8375C).", "r²SCAN single point, 12 runs: from 12 s (29 atoms, 432 k-points) to 19 min (116 atoms, 108 k-points, spin-polarised) on 16 vCPUs (Intel Xeon), summing to 73 min.", "r²SCAN relaxation in a fixed cell, 20 runs (116 atoms, 3×3×3 k-mesh): from 32 s (4 steps) to 28 min (spin-polarised, 9 steps) on 16 vCPUs (Intel Xeon), summing to 2.5 h.", "Together these used 59 vCPU-hours.", "Its runs, timed or not, include those on the perfect crystal, but not any shared ones behind its elements' energies and its competing phases."]}}